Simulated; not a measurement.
{"series": "Guests put into the same voids of amorphous Pd₇₈Cu₆Si₁₆, in which only the guest changes", "guest": "Ir", "host": "amorphous Pd₇₈Cu₆Si₁₆", "what": "One extra Ir atom, put in turn into each cell's roomiest void and the roomiest that lies 4.5 Å or more from that, and the lowest way that was found out of the place in which it comes to rest. That can be the site of a host atom, which it has pushed away. These are single hops, often uphill or with neighbours moving too, and not a path across the film.", "method": "Plane-wave PAW DFT in our DFT code, in neutral cells at the host's own lattice, with a Gaussian smearing of 0.1 eV and no vibrational terms. r²SCAN relaxed the atoms to about 0.025 eV/Å, and ran climbing-image elastic bands to 0.06, at the one k-point (¼, ¼, ¼) and without the program's default test that a top has only one unstable direction. Its energies are single points with a search for lower electronic states, on a shifted 2×2×2 mesh, with a smooth cutoff centred on 570 eV, and are extrapolated to no smearing. PBEsol and RPBE have the same structures, scaled to the host's volume in that functional, with no relaxation or search of their own, so a very low barrier can come out negative. They start from r²SCAN's state, or for a foreign guest from V to Ni afresh, with a moment on it.", "search": "The learned potential PET-MAD-S 1.6 let the guest fall, up to six times, to any lower state that it found within 2 Å or behind a barrier under 0.3 eV. It then pulled it in up to 16 directions until it rested in a well 2 Å or more away, and relaxed up to six of those paths. r²SCAN ran up to four of the lowest. From r²SCAN's start, the learned potential PET-MAD then made bands to up to 32 points around the guest, and r²SCAN ran up to three of the lowest. Where r²SCAN met a lower start, both searches proposed again from there, for up to six rounds in all. r²SCAN's lowest band from the last start that moves the guest 1.8 Å or more is given, with any that ends in a well preferred.", "definitions": "The solution energy is the cell's with the guest, less the host's and that of an atom of the guest's element. Where the host relaxed to a lower state once the guest was taken out, that state is the reference (host_settled_by_eV). The barrier is the path's top over its start, and the top over the element is the sum of those two. Any settling of the glass along the path counts in its top and end. An element's reference is its crystal, relaxed in each functional: face-centred cubic Ir. A rate is (kT/h) exp(−barrier/kT), with that prefactor assumed, for a guest that is already at the start. It ignores the hop back, and so is no rate of diffusion. Neighbours lie within 0.45 Å of the sum of the two covalent radii. Charges and volumes are Bader's, and are null where the program warned of unstable basins at or beside the guest, and for Be, whose charges proved erratic. Moments are Hirshfeld's, and in a host that is otherwise no magnet a small one on the cell alone may be an artefact. atoms_near lists those within 3.6 Å of the guest, by their x, y and z from it in Å. band is at the one k-point, and gives each image's distance of the guest from its start in Å, and its energy in eV. Of the other bands, an unfinished one was usually stopped as too high, so its top is no saddle, and one to no well ends under 0.05 eV below its top. band's_warnings are the program's own codes. estimated_change_at_a_relaxed_volume_eV comes from the pressures and the bulk modulus, and isn't included in any value.", "lab_check": "This missed its check. In 16 scored cases in Pd–Cu–Si and Fe–Ni–B glasses, the main method's mean barrier was on average 58% from the measured activation energy of diffusion (as tabulated by Faupel et al., Rev. Mod. Phys., 2003), and too low in all, where our mark was 25%. So these single hops' barriers and rates shouldn't be taken for those of long-range diffusion. Changes between guests in one glass were off by a mean of 0.84 eV, or 95% of their measured size, and 29 of the 45 over 0.3 eV had the right sign. No solution energy was checked.", "known_errors": "Sites differ, so in nitrides and carbides a case's mean solution energy has a standard error of about 0.24 eV (34% of its typical size), and its mean barrier one of 0.23 eV (18%). In other hosts those are 0.16 eV (26%) and 0.18 eV (16%). A missed path leaves a barrier too high, and a missed site leaves a solution energy too high and usually its barrier too low. A settling of the glass that no run exposed counts as binding, and leaves a solution energy too low. The later rounds of the search lowered the first round's top by over 0.1 eV in 161 of 791 voids. In 5% of hops the motion across the top is chiefly the host's, so the barrier of the guest's own step may differ. In 15 cases, a search twice as hard from another seed moved 90 solution energies by a mean of 0.24 eV (31% of their mean size): 22 down and 14 up by over 0.1 eV, and at worst by 2.0. It moved 88 barriers by a mean of 0.29 eV (22% of their mean size): 22 down and 24 up by over 0.1 eV, and at worst by 2.5. It moved those 15 cases' mean barriers by a mean of 0.16 eV (12% of their mean size). Going from the one k-point to the mesh moved 1309 barriers of voids and vacancies by a mean of 0.05 eV (5% of their mean size), and a 3×3×3 mesh then moved 16 voids' barriers by a mean of 0.02 eV (1% of their mean size). VASP's r²SCAN, on the same structures, differed from 23 barriers by a mean of 0.005 eV (0.5% of their mean size). The test of a top's order left 13 voids' barriers unchanged, 12 of them in metallic glasses. Three more, in trial cells of nitrides, gave no comparison, as the repeat found a lower start. No larger cell was tried.", "the_host": {"cells": "3 periodic cells with no surface, chosen from four or five for a low energy and no strong Bragg peak, though so small a cell can be partly ordered or demixed. Learned potentials quenched them from the melt (NEP89, under 1 GPa, at about 2 and 30 K/ps). The learned PET-MAD-S 1.6 annealed each briefly and kept whichever of 480 or more local disturbances, swaps of unlike atoms among them, lowered it, and r²SCAN relaxed it to about zero stress. Such a glass can still settle further, and a deposited film can be more porous, less pure or crystalline.", "atoms_in_a_cell": {"Cu": 6, "Pd": 78, "Si": 16}, "in_r²SCAN_without_spin": {"density_g_cm3": 10.33, "one_cell's_rough_bulk_modulus_GPa": 170, "states_at_the_Fermi_level_per_eV_and_atom": 0.42, "mean_Bader_charges_e": {"Cu": 0.23, "Pd": -0.25, "Si": 1.13}}}, "over_the_voids": {"solution_energy_eV": {"count": 6, "mean": {"r²SCAN": 1.14, "PBEsol": 1.14, "RPBE": 1.08}, "r²SCAN's_range": [0.73, 1.58], "r²SCAN's_standard_error": 0.13, "methods'_agreement_beyond_0.05_eV": {"on_each_member's_sign": {"agree": 6, "disagree": 0}, "on_each_pair's_order": {"agree": 14, "disagree": 0, "too_close_to_tell": 1}}}, "barrier_eV": {"count": 6, "mean": {"r²SCAN": 0.96, "PBEsol": 1.05, "RPBE": 0.89}, "r²SCAN's_range": [0.31, 1.81], "r²SCAN's_standard_error": 0.21, "methods'_agreement_beyond_0.05_eV": {"on_each_member's_sign": {"agree": 6, "disagree": 0}, "on_each_pair's_order": {"agree": 13, "disagree": 0, "too_close_to_tell": 2}}}, "top_over_the_element_eV": {"count": 6, "mean": {"r²SCAN": 2.1, "PBEsol": 2.19, "RPBE": 1.97}, "r²SCAN's_range": [1.69, 2.54], "r²SCAN's_standard_error": 0.12, "methods'_agreement_beyond_0.05_eV": {"on_each_member's_sign": {"agree": 6, "disagree": 0}, "on_each_pair's_order": {"agree": 13, "disagree": 1, "too_close_to_tell": 1}}}}, "voids": [{"cell": 1, "solution_energy_eV": {"r²SCAN": 1.39, "PBEsol": 1.37, "RPBE": 1.33}, "barrier_eV": {"r²SCAN": 0.31, "PBEsol": 0.25, "RPBE": 0.23}, "top_over_the_element_eV": {"r²SCAN": 1.69, "PBEsol": 1.62, "RPBE": 1.56}, "end_over_start_eV": {"r²SCAN": -0.24, "PBEsol": -0.38, "RPBE": -0.23}, "log10_of_the_hop's_rate_per_s": {"100 °C": {"r²SCAN": 8.8, "PBEsol": 9.5, "RPBE": 9.8, "spread": 1.0}, "400 °C": {"r²SCAN": 10.9, "PBEsol": 11.3, "RPBE": 11.4, "spread": 0.5}}, "in_r²SCAN": {"start's_distance_from_the_void_Å": 0.8, "at_the_start": {"neighbours": {"Pd": {"count": 10, "shortest_Å": 2.5, "mean_Å": 2.78}, "Si": {"count": 2, "shortest_Å": 2.43, "mean_Å": 2.44}}, "charge_e": -0.58, "volume_Å³": 17.0, "moment_μB": 0.0, "atoms_near": "Si -0.02 1.20 2.12; Si 0.15 -2.42 0.24; Pd 2.20 -1.17 -0.18; Pd -1.08 2.33 0.13; Pd -1.00 -1.18 2.13; Pd 1.35 1.55 -1.70; Pd -2.68 -0.32 0.00; Pd -1.37 0.84 -2.23; Pd 0.84 -0.86 -2.61; Pd 2.27 1.58 0.92; Pd -1.20 -2.20 -1.66; Pd 1.66 -0.36 2.68"}, "host_atoms_displaced_over_1_Å_at_the_start": {}, "rise_in_the_cell's_pressure_on_insertion_GPa": 1.74, "estimated_change_at_a_relaxed_volume_eV": {"solution_energy": -0.08, "barrier": -0.01}, "at_the_top": {"neighbours": {"Pd": {"count": 10, "shortest_Å": 2.55, "mean_Å": 2.8}, "Si": {"count": 1, "shortest_Å": 2.35, "mean_Å": 2.35}}, "charge_e": -0.48, "volume_Å³": 17.7, "moment_μB": 0.0, "atoms_near": "Si -0.07 1.02 2.11; Pd 2.00 -1.54 -0.36; Pd -1.43 2.10 0.36; Pd -0.90 -1.87 1.57; Pd 1.60 0.96 -1.88; Pd -1.30 0.47 -2.32; Pd -2.72 -0.55 -0.20; Pd 2.45 1.20 0.82; Pd 1.53 -0.74 2.46; Pd -1.12 -2.43 -1.49; Si 0.39 -3.21 0.07; Pd 0.82 -1.33 -2.84; Pd -2.49 0.67 2.36; Pd 1.22 3.26 -0.69"}, "moving_most_across_the_top": "Pd, 2.6 Å from the guest", "at_the_end": {"neighbours": {"Pd": {"count": 11, "shortest_Å": 2.74, "mean_Å": 2.95}, "Si": {"count": 2, "shortest_Å": 2.3, "mean_Å": 2.36}}, "charge_e": -0.84, "volume_Å³": 19.7, "moment_μB": 0.0}, "jump_Å": 2.09, "neighbours_left_behind": 6, "other_atoms_that_moved_over_1_Å": ["Pd 2.6", "Pd 1.3"], "band": [[0.0, 0.0], [0.1, 0.03], [0.3, 0.26], [0.5, 0.3], [0.8, 0.2], [1.1, 0.13], [1.4, 0.21], [1.7, 0.24], [2.0, 0.11], [2.1, -0.04], [2.1, -0.18]], "other_bands'_tops_eV": ["0.36", "0.98", "0.51 (unfinished)", "0.51 (unfinished)", "0.94 (unfinished)"], "moved_with_spin": false, "rise_in_the_cell's_pressure_from_start_to_top_GPa": 0.07}}, {"cell": 1, "took_the_site_of_a_host_atom": "Pd", "solution_energy_eV": {"r²SCAN": 1.14, "PBEsol": 1.26, "RPBE": 1.07}, "barrier_eV": {"r²SCAN": 0.78, "PBEsol": 0.68, "RPBE": 0.76}, "top_over_the_element_eV": {"r²SCAN": 1.93, "PBEsol": 1.94, "RPBE": 1.83}, "end_over_start_eV": {"r²SCAN": 0.21, "PBEsol": 0.03, "RPBE": 0.29}, "log10_of_the_hop's_rate_per_s": {"100 °C": {"r²SCAN": 2.3, "PBEsol": 3.6, "RPBE": 2.6, "spread": 1.3}, "400 °C": {"r²SCAN": 7.3, "PBEsol": 8.0, "RPBE": 7.5, "spread": 0.7}}, "in_r²SCAN": {"start's_distance_from_the_void_Å": 2.7, "at_the_start": {"neighbours": {"Cu": {"count": 1, "shortest_Å": 2.6, "mean_Å": 2.6}, "Pd": {"count": 8, "shortest_Å": 2.6, "mean_Å": 2.8}, "Si": {"count": 2, "shortest_Å": 2.31, "mean_Å": 2.32}}, "charge_e": -0.97, "volume_Å³": 18.9, "moment_μB": 0.0, "atoms_near": "Si 1.21 -0.50 1.91; Si 1.86 1.03 -0.96; Pd -1.54 0.95 -1.87; Cu -0.98 0.79 2.28; Pd 0.12 -2.61 -0.57; Pd -2.74 -0.05 0.46; Pd -0.77 -1.81 1.99; Pd 1.54 1.84 1.49; Pd 1.00 -0.57 -2.63; Pd 0.22 2.74 -0.91; Pd 2.65 -1.28 -0.52; Pd -2.04 2.62 0.49"}, "host_atoms_displaced_over_1_Å_at_the_start": {"Pd": 5, "Si": 1}, "rise_in_the_cell's_pressure_on_insertion_GPa": 1.96, "estimated_change_at_a_relaxed_volume_eV": {"solution_energy": -0.1, "barrier": 0.01}, "at_the_top": {"neighbours": {"Cu": {"count": 1, "shortest_Å": 3.12, "mean_Å": 3.12}, "Pd": {"count": 9, "shortest_Å": 2.63, "mean_Å": 2.8}, "Si": {"count": 2, "shortest_Å": 2.26, "mean_Å": 2.27}}, "charge_e": -1.04, "volume_Å³": 18.8, "moment_μB": 0.0, "atoms_near": "Si -0.07 1.81 -1.35; Si -0.21 0.64 2.18; Pd -2.12 -1.16 -1.02; Pd 0.25 -2.47 -0.93; Pd 0.38 -2.02 1.73; Pd 0.20 2.67 0.95; Pd 0.09 -0.39 -2.82; Pd 2.06 0.48 1.92; Pd 2.59 -1.21 -0.24; Pd 2.27 1.58 -0.77; Pd -2.17 -0.98 1.69; Cu -2.31 1.51 1.44; Pd -2.32 1.21 -2.35"}, "moving_most_across_the_top": "Si, 4.9 Å from the guest", "at_the_end": {"neighbours": {"Pd": {"count": 9, "shortest_Å": 2.53, "mean_Å": 2.89}, "Si": {"count": 3, "shortest_Å": 2.35, "mean_Å": 2.37}}, "charge_e": -1.07, "volume_Å³": 18.7, "moment_μB": 0.0}, "jump_Å": 2.59, "neighbours_left_behind": 5, "other_atoms_that_moved_over_1_Å": ["Pd 2.0", "Si 1.8", "Pd 1.7", "Si 1.2", "Si 1.2", "Pd 1.2"], "band": [[0.0, 0.0], [0.2, 0.4], [0.3, 0.76], [1.0, 0.76], [1.3, 0.75], [1.6, 0.72], [1.6, 0.83], [1.9, 0.81], [2.3, 0.66], [2.6, 0.49], [2.6, 0.2]], "other_bands'_tops_eV": ["1.34", "1.36", "1.30 (unfinished)", "1.70 (unfinished)", "2.24 (unfinished)"], "moved_with_spin": false, "rise_in_the_cell's_pressure_from_start_to_top_GPa": -0.09}}, {"cell": 2, "took_the_site_of_a_host_atom": "Pd", "solution_energy_eV": {"r²SCAN": 0.73, "PBEsol": 0.75, "RPBE": 0.67}, "barrier_eV": {"r²SCAN": 1.81, "PBEsol": 1.98, "RPBE": 1.71}, "top_over_the_element_eV": {"r²SCAN": 2.54, "PBEsol": 2.73, "RPBE": 2.39}, "end_over_start_eV": {"r²SCAN": 1.5, "PBEsol": 1.47, "RPBE": 1.41}, "log10_of_the_hop's_rate_per_s": {"100 °C": {"r²SCAN": -11.6, "PBEsol": -13.9, "RPBE": -10.2, "spread": 3.7}, "400 °C": {"r²SCAN": -0.4, "PBEsol": -1.7, "RPBE": 0.3, "spread": 2.0}}, "in_r²SCAN": {"start's_distance_from_the_void_Å": 1.8, "at_the_start": {"neighbours": {"Pd": {"count": 9, "shortest_Å": 2.62, "mean_Å": 2.81}, "Si": {"count": 2, "shortest_Å": 2.3, "mean_Å": 2.3}}, "charge_e": -0.91, "volume_Å³": 18.6, "moment_μB": 0.0, "atoms_near": "Si -1.25 1.51 1.20; Si 1.79 1.30 -0.66; Pd -1.52 -1.21 -1.75; Pd 1.89 -1.30 1.35; Pd -0.81 -2.23 1.28; Pd -1.77 1.60 -1.36; Pd 0.68 0.60 -2.68; Pd 1.08 2.13 1.62; Pd -2.85 -0.27 0.55; Pd -0.32 0.02 2.90; Pd 2.50 -0.87 -1.40; Pd 0.20 -3.26 -0.91"}, "host_atoms_displaced_over_1_Å_at_the_start": {"Pd": 12, "Si": 2}, "rise_in_the_cell's_pressure_on_insertion_GPa": 1.65, "estimated_change_at_a_relaxed_volume_eV": {"solution_energy": -0.08, "barrier": -0.09}, "at_the_top": {"neighbours": {"Pd": {"count": 8, "shortest_Å": 2.56, "mean_Å": 2.82}, "Si": {"count": 2, "shortest_Å": 2.26, "mean_Å": 2.28}}, "charge_e": -0.98, "volume_Å³": 19.8, "moment_μB": 0.0, "atoms_near": "Si -1.12 -1.60 1.12; Si 2.14 -0.73 -0.47; Pd -1.57 2.02 0.06; Pd -2.14 -0.08 -1.45; Pd 2.02 0.35 1.66; Pd 1.25 -2.25 1.23; Pd 0.86 -1.02 -2.52; Pd 0.16 1.68 -2.36; Pd 2.51 1.56 -0.77; Pd 0.24 2.44 1.97; Pd -1.04 -2.76 -1.55; Cu 0.81 3.40 -0.56"}, "moving_most_across_the_top": "the guest", "at_the_end": {"neighbours": {"Cu": {"count": 1, "shortest_Å": 2.63, "mean_Å": 2.63}, "Pd": {"count": 7, "shortest_Å": 2.5, "mean_Å": 2.67}, "Si": {"count": 2, "shortest_Å": 2.34, "mean_Å": 2.35}}, "charge_e": -0.88, "volume_Å³": 17.9, "moment_μB": 0.0}, "jump_Å": 2.83, "neighbours_left_behind": 6, "other_atoms_that_moved_over_1_Å": ["Pd 2.0", "Si 1.5", "Pd 1.2", "Pd 1.1"], "band": [[0.0, 0.0], [0.2, 0.23], [0.6, 0.56], [0.9, 1.04], [1.1, 1.2], [1.5, 0.83], [1.4, 1.37], [1.8, 1.65], [2.3, 1.52], [2.6, 1.26], [2.8, 1.17]], "other_bands'_tops_eV": ["1.79", "1.81", "1.81", "1.92 (unfinished)", "2.06 (unfinished)"], "moved_with_spin": false, "rise_in_the_cell's_pressure_from_start_to_top_GPa": 0.82}}, {"cell": 2, "took_the_site_of_a_host_atom": "Pd", "solution_energy_eV": {"r²SCAN": 1.17, "PBEsol": 1.14, "RPBE": 1.08}, "barrier_eV": {"r²SCAN": 1.12, "PBEsol": 1.28, "RPBE": 1.04}, "top_over_the_element_eV": {"r²SCAN": 2.29, "PBEsol": 2.42, "RPBE": 2.13}, "end_over_start_eV": {"r²SCAN": 0.75, "PBEsol": 0.64, "RPBE": 0.81}, "log10_of_the_hop's_rate_per_s": {"100 °C": {"r²SCAN": -2.2, "PBEsol": -4.4, "RPBE": -1.2, "spread": 3.2}, "400 °C": {"r²SCAN": 4.8, "PBEsol": 3.6, "RPBE": 5.3, "spread": 1.7}}, "in_r²SCAN": {"start's_distance_from_the_void_Å": 1.5, "at_the_start": {"neighbours": {"Cu": {"count": 1, "shortest_Å": 2.67, "mean_Å": 2.67}, "Pd": {"count": 10, "shortest_Å": 2.61, "mean_Å": 2.84}, "Si": {"count": 2, "shortest_Å": 2.37, "mean_Å": 2.45}}, "charge_e": -0.56, "volume_Å³": 17.4, "moment_μB": 0.0, "atoms_near": "Si 1.67 -1.47 -0.83; Si -2.15 1.04 0.83; Pd -2.22 0.13 -1.37; Pd 1.94 1.77 -0.19; Cu -0.39 -1.51 -2.17; Pd 0.91 0.95 2.34; Pd 0.90 -2.09 1.44; Pd -1.49 -2.34 0.11; Pd -1.37 -0.65 2.38; Pd 1.48 0.25 -2.54; Pd -0.57 2.87 0.80; Pd -0.49 2.25 -2.01; Pd 2.92 -0.49 1.09"}, "host_atoms_displaced_over_1_Å_at_the_start": {"Pd": 3}, "rise_in_the_cell's_pressure_on_insertion_GPa": 1.69, "estimated_change_at_a_relaxed_volume_eV": {"solution_energy": -0.08, "barrier": -0.09}, "at_the_top": {"neighbours": {"Pd": {"count": 10, "shortest_Å": 2.6, "mean_Å": 2.82}, "Si": {"count": 2, "shortest_Å": 2.27, "mean_Å": 2.6}}, "charge_e": -0.62, "volume_Å³": 17.6, "moment_μB": 0.0, "atoms_near": "Si -1.83 -0.63 1.19; Pd 2.60 -0.02 0.12; Pd -0.47 1.05 -2.35; Pd -1.82 -1.36 -1.44; Pd 0.70 -0.65 2.54; Pd -1.19 2.00 1.51; Pd 1.46 -1.23 -2.11; Pd -0.51 -2.81 0.18; Pd 1.17 2.61 -0.53; Si 1.80 -2.32 0.15; Pd -2.72 1.00 -0.52; Si 2.03 1.11 -2.09; Si -1.18 2.82 -0.79; Pd 1.79 1.85 1.92"}, "moving_most_across_the_top": "the guest", "at_the_end": {"neighbours": {"Pd": {"count": 8, "shortest_Å": 2.7, "mean_Å": 2.91}, "Si": {"count": 3, "shortest_Å": 2.38, "mean_Å": 2.41}}, "charge_e": -0.84, "volume_Å³": 19.1, "moment_μB": 0.0}, "jump_Å": 2.9, "neighbours_left_behind": 8, "other_atoms_that_moved_over_1_Å": ["Cu 2.5", "Pd 2.4", "Pd 1.9", "Pd 1.9", "Pd 1.0"], "band": [[0.0, 0.0], [0.1, 0.08], [0.6, 0.77], [1.0, 0.77], [1.2, 0.81], [1.5], [2.0, 0.8], [2.2, 0.78], [2.3, 0.61], [2.6, 0.54], [2.9, 0.54]], "other_bands'_tops_eV": ["1.40", "1.07 (unfinished)", "1.34 (unfinished)", "1.48 (unfinished)", "1.59 (unfinished)"], "moved_with_spin": false, "rise_in_the_cell's_pressure_from_start_to_top_GPa": 0.77}}, {"cell": 3, "solution_energy_eV": {"r²SCAN": 1.58, "PBEsol": 1.43, "RPBE": 1.52}, "barrier_eV": {"r²SCAN": 0.62, "PBEsol": 0.73, "RPBE": 0.55}, "top_over_the_element_eV": {"r²SCAN": 2.2, "PBEsol": 2.16, "RPBE": 2.07}, "end_over_start_eV": {"r²SCAN": -0.43, "PBEsol": -0.36, "RPBE": -0.57}, "log10_of_the_hop's_rate_per_s": {"100 °C": {"r²SCAN": 4.5, "PBEsol": 3.1, "RPBE": 5.5, "spread": 2.4}, "400 °C": {"r²SCAN": 8.5, "PBEsol": 7.7, "RPBE": 9.0, "spread": 1.3}}, "in_r²SCAN": {"start's_distance_from_the_void_Å": 0.4, "at_the_start": {"neighbours": {"Pd": {"count": 9, "shortest_Å": 2.59, "mean_Å": 2.7}, "Si": {"count": 1, "shortest_Å": 2.42, "mean_Å": 2.42}}, "charge_e": -0.37, "volume_Å³": 17.3, "moment_μB": 0.0, "atoms_near": "Si -1.33 -2.02 -0.02; Pd 1.17 1.80 1.44; Pd -2.59 0.08 0.03; Pd 1.16 -2.25 -0.57; Pd 1.54 -0.03 -2.12; Pd -0.75 2.43 -0.72; Pd -0.03 -1.82 2.00; Pd 2.77 -0.19 0.56; Pd -1.32 0.66 2.43; Pd -1.17 0.38 -2.59; Pd 2.20 2.49 -1.12"}, "host_atoms_displaced_over_1_Å_at_the_start": {}, "rise_in_the_cell's_pressure_on_insertion_GPa": 1.62, "estimated_change_at_a_relaxed_volume_eV": {"solution_energy": -0.07, "barrier": -0.03}, "at_the_top": {"neighbours": {"Pd": {"count": 8, "shortest_Å": 2.53, "mean_Å": 2.73}, "Si": {"count": 1, "shortest_Å": 2.3, "mean_Å": 2.3}}, "charge_e": -0.52, "volume_Å³": 18.3, "moment_μB": 0.0, "atoms_near": "Si -1.42 -1.65 0.76; Pd -2.23 0.86 0.85; Pd 1.94 0.77 -1.47; Pd 1.93 -1.66 0.29; Pd 0.40 -0.89 2.43; Pd -0.73 1.20 -2.27; Pd -2.28 -0.98 -1.38; Pd -0.34 2.88 -0.06; Pd 0.08 -1.28 -2.94; Pd 1.36 2.19 2.00; Pd -0.42 -3.18 -0.89; Pd 3.23 0.55 1.21; Si -2.52 2.32 -1.01"}, "moving_most_across_the_top": "the guest", "at_the_end": {"neighbours": {"Pd": {"count": 10, "shortest_Å": 2.62, "mean_Å": 2.73}, "Si": {"count": 1, "shortest_Å": 2.34, "mean_Å": 2.34}}, "charge_e": -0.53, "volume_Å³": 17.4, "moment_μB": 0.0}, "jump_Å": 2.1, "neighbours_left_behind": 4, "other_atoms_that_moved_over_1_Å": ["Pd 1.1", "Pd 1.1", "Si 1.1", "Pd 1.0", "Pd 1.0"], "band": [[0.0, 0.0], [0.2, 0.13], [0.5, 0.45], [1.0, 0.64], [1.5, 0.47], [1.9, 0.08], [2.1, -0.09], [2.1, -0.16], [2.1, -0.22], [2.1, -0.22], [2.1, -0.29]], "other_bands'_tops_eV": ["0.71", "0.96", "0.92 (unfinished)", "1.01 (unfinished)", "1.56 (unfinished)"], "moved_with_spin": false, "rise_in_the_cell's_pressure_from_start_to_top_GPa": 0.29}}, {"cell": 3, "solution_energy_eV": {"r²SCAN": 0.83, "PBEsol": 0.91, "RPBE": 0.79}, "barrier_eV": {"r²SCAN": 1.12, "PBEsol": 1.38, "RPBE": 1.07}, "top_over_the_element_eV": {"r²SCAN": 1.95, "PBEsol": 2.28, "RPBE": 1.85}, "end_over_start_eV": {"r²SCAN": 0.93, "PBEsol": 1.04, "RPBE": 0.81}, "log10_of_the_hop's_rate_per_s": {"100 °C": {"r²SCAN": -2.2, "PBEsol": -5.7, "RPBE": -1.5, "spread": 4.2}, "400 °C": {"r²SCAN": 4.8, "PBEsol": 2.8, "RPBE": 5.2, "spread": 2.4}}, "in_r²SCAN": {"start's_distance_from_the_void_Å": 1.1, "at_the_start": {"neighbours": {"Cu": {"count": 1, "shortest_Å": 2.85, "mean_Å": 2.85}, "Pd": {"count": 9, "shortest_Å": 2.63, "mean_Å": 2.8}, "Si": {"count": 2, "shortest_Å": 2.38, "mean_Å": 2.43}}, "charge_e": -0.64, "volume_Å³": 17.8, "moment_μB": 0.0, "atoms_near": "Si -2.01 0.59 1.14; Si 2.04 -1.03 0.95; Pd -1.38 0.90 -2.05; Pd 1.81 1.30 1.52; Pd 0.09 -0.56 2.65; Pd -1.07 -2.18 -1.24; Pd 1.65 -1.74 -1.34; Pd 1.13 2.40 -0.92; Pd -0.84 2.58 0.80; Cu 1.32 0.51 -2.47; Pd 0.38 -2.79 1.01; Pd -2.11 -1.75 1.42; Pd 3.33 0.48 -0.73; Pd -3.34 -0.45 -0.75"}, "host_atoms_displaced_over_1_Å_at_the_start": {"Cu": 1, "Pd": 5}, "rise_in_the_cell's_pressure_on_insertion_GPa": 1.79, "estimated_change_at_a_relaxed_volume_eV": {"solution_energy": -0.09, "barrier": -0.08}, "at_the_top": {"neighbours": {"Cu": {"count": 1, "shortest_Å": 2.61, "mean_Å": 2.61}, "Pd": {"count": 7, "shortest_Å": 2.61, "mean_Å": 2.85}, "Si": {"count": 3, "shortest_Å": 2.31, "mean_Å": 2.35}}, "charge_e": -1.22, "volume_Å³": 19.3, "moment_μB": 0.0, "atoms_near": "Si 0.27 2.26 0.37; Si 0.49 -0.98 2.04; Si -2.21 -0.83 0.56; Cu -0.98 0.35 -2.40; Pd -1.15 -1.88 -1.41; Pd 2.43 -1.23 -0.34; Pd 2.26 0.83 1.53; Pd -0.35 1.34 2.50; Pd 1.59 0.48 -2.35; Pd -1.71 2.22 -0.96; Pd 0.59 -2.99 0.37; Pd -3.00 1.23 1.41; Pd 2.29 2.62 -0.67"}, "moving_most_across_the_top": "Pd, 3.7 Å from the guest", "at_the_end": {"neighbours": {"Cu": {"count": 1, "shortest_Å": 2.6, "mean_Å": 2.6}, "Pd": {"count": 7, "shortest_Å": 2.58, "mean_Å": 2.84}, "Si": {"count": 3, "shortest_Å": 2.32, "mean_Å": 2.35}}, "charge_e": -1.32, "volume_Å³": 19.4, "moment_μB": 0.0}, "jump_Å": 2.63, "neighbours_left_behind": 6, "other_atoms_that_moved_over_1_Å": ["Si 2.6", "Pd 2.2", "Pd 2.0", "Si 1.9", "Pd 1.4", "Cu 1.3", "Pd 1.3", "Pd 1.1", "Cu 1.1"], "band": [[0.0, 0.0], [0.2, 0.11], [0.5, 0.52], [1.2, 0.74], [1.5, 0.54], [1.7, 0.57], [2.1, 0.76], [2.5], [2.7, 0.94], [2.8, 0.78], [2.6, 0.67]], "other_bands'_tops_eV": ["1.17", "1.41 (unfinished)", "1.79 (unfinished)", "1.91 (unfinished)", "1.91 (unfinished)"], "moved_with_spin": false, "rise_in_the_cell's_pressure_from_start_to_top_GPa": 0.66}}], "run_times": ["a search for paths on the learned potential PET-MAD-S 1.6 (101 atoms): 3,737 s on 16 vCPUs (Intel Xeon).", "r²SCAN relaxations and elastic bands in our DFT code, for a guest in a void, 12 runs (101 atoms): 59 to 233 s each on one H200.", "searches for saddles and their ends with the learned potential PET-MAD, and not DFT, 6 runs (101 atoms): 3,396 to 5,403 s each on 16 vCPUs (AMD EPYC).", "searches for lower electronic states, and single points in r²SCAN, PBEsol and RPBE, in our DFT code, 9 runs (100 to 101 atoms): 35 to 101 s each on one H200.", "r²SCAN relaxation of an element's crystal in our DFT code (1 atoms): 9 s on 8 vCPUs (AMD EPYC).", "PBEsol relaxation of an element's crystal in our DFT code (1 atoms): 7 s on 8 vCPUs (AMD EPYC).", "RPBE relaxation of an element's crystal in our DFT code (1 atoms): 7 s on 8 vCPUs (AMD EPYC)."]}